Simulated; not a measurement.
{"material": "amorphous Si₆₂H₂₂B₁₆ at 1.981 g/cm³", "family": "covalent amorphous films", "design": {"base": "Si", "second": "B", "second_percent": 16, "third": "H", "third_percent": 22, "fourth": null, "fourth_percent": 0, "packing": 89}, "nominal_atomic_percent": {"B": 16.0, "H": 22.0, "Si": 62.0}, "method": "One cell of this glass, which learned potentials quenched from the melt and DFT then relaxed. One cell's values scatter about the glass's. Springs hindered gas molecules from forming while it was hot, and where there is Si they also hinder any O from bonding to C or H. The density is an input. So fast a quench leaves far more dangling bonds than a real film has, and the composition may really crystallise or unmix. VASP then calculated the cells in r²SCAN+rVV10 at one k-point, without spin. A learned potential proposes how the ions follow a strain or a field, and directions in which it slides are pinned. That can leave one cell's modulus a fifth too high. The moduli are Voigt's averages, an upper bound. Neighbours are counted within 0.4 Å of the sum of their covalent radii but not across four-membered rings, and their means are over the atoms other than hydrogen. The mean bond length averages each kind of bond's median, and leaves out bonds to hydrogen. The formation energy is from the elements' crystals and molecules, with no correction. The electrons' responses are plain r²SCAN's. The spectrum is of independent electrons on a finer mesh, with the empty bands raised by HSE06's shift. The index is at 633 nm, from ε∞ in a finite field, with that spectrum's dispersion.", "check_against_measurements": {"summary": "Against measurements on deposited films, at their measured densities, this method's mean error, and its root-mean-square error in a change, were: Young's modulus 15% high and 31% (9 cases, and 4 with no value); index 31% high and 76% (10 cases, and 7 with no value); dielectric constant κ 4% low and 23% (13 cases, and 1 with no value). Over amorphous materials of all sorts, they were 1% high and 2% for 50 bond lengths, and 1% high and 13% for 53 coordination numbers. The index did no better than predicting no change. No formation energy or thermal conductivity was compared.", "properties": {"Young's modulus": {"bar": "missed, with an error in a change of 31%, against a bar of 22% and 143% for predicting no change", "least_change_taken_as_resolved": "37%"}, "dielectric constant κ": {"bar": "missed, with an error in a change of 23%, against a bar of 15% and 40% for predicting no change", "least_change_taken_as_resolved": "27%"}, "mean bond length": {"bar": "missed, with an error in a change of 2.7% among films, against a bar of 2% and 22% for predicting no change", "least_change_taken_as_resolved": "4%"}, "mean coordination number": {"bar": "missed, with an error in a change of 13% (15% among films), against a bar of 10% and 69% for predicting no change", "least_change_taken_as_resolved": "17%"}}, "failed": {"refractive index": "an error in a change of 76%, against a bar of 3.5% and 18% for predicting no change"}}, "atoms_in_the_cell": {"B": 19, "H": 25, "Si": 72}, "density_g_per_cm3": 1.981, "youngs_modulus_gpa": 83.343, "mean_coordination": 4.198, "mean_bond_length_angstrom": 2.253, "formation_energy_ev_per_atom": 0.263, "pressure_gpa": -3.005, "bulk_modulus_gpa": 45.34, "shear_modulus_gpa": 34.911, "hse06_gap_between_levels_at_gamma_ev": 0.36, "failures": ["It gave no response to a field. Its gap in r²SCAN is under 0.25 eV, which is too narrow for a finite field."], "structure_from_the_learned_potential": {"cubic_cell_side_angstrom": 12.36, "positions_angstrom": {"B": [[4.968, 0.104, 5.309], [1.231, 4.822, 6.319], [0.702, 8.009, 10.22], [9.38, 11.193, 7.86], [7.753, 8.209, 7.432], [5.364, 3.122, 5.018], [4.684, 1.647, 4.662], [2.965, 3.714, 3.58], [9.85, 5.626, 11.857], [2.981, 1.936, 4.148], [1.825, 6.98, 9.34], [11.099, 3.159, 9.628], [1.934, 0.741, 3.222], [4.416, 2.822, 3.461], [3.495, 1.21, 5.778], [1.97, 0.731, 4.969], [6.95, 6.173, 10.014], [7.936, 4.991, 9.108], [4.478, 4.387, 4.374]], "H": [[9.398, 11.807, 4.934], [11.598, 1.546, 3.97], [1.015, 1.223, 2.645], [9.428, 4.565, 12.231], [7.785, 1.528, 10.54], [10.608, 2.342, 10.368], [9.307, 12.244, 8.446], [0.075, 1.889, 0.68], [9.007, 12.024, 2.559], [1.965, 9.249, 7.402], [11.281, 1.75, 6.349], [8.904, 7.816, 7.538], [10.226, 3.883, 2.285], [4.665, 1.043, 8.321], [11.936, 11.602, 0.953], [10.784, 5.436, 11.034], [1.252, 3.781, 6.939], [2.783, 0.209, 2.56], [9.559, 11.483, 0.308], [8.637, 12.033, 10.555], [11.158, 2.793, 8.481], [0.994, 1.051, 5.573], [6.195, 12.175, 9.789], [2.247, 3.113, 4.492], [3.966, 11.233, 1.313]], "Si": [[4.858, 9.137, 12.026], [11.003, 2.389, 5.036], [2.847, 0.814, 11.439], [8.079, 4.54, 7.122], [8.71, 2.31, 4.486], [10.348, 8.812, 1.69], [6.464, 9.542, 3.799], [6.709, 10.429, 0.325], [7.57, 2.398, 1.385], [2.378, 4.99, 9.9], [7.021, 2.63, 6.091], [4.934, 1.469, 12.31], [3.228, 10.672, 11.114], [5.336, 2.988, 1.677], [8.563, 11.254, 6.056], [1.312, 2.542, 0.156], [7.973, 0.651, 2.985], [5.517, 5.844, 3.414], [3.705, 7.668, 8.9], [4.257, 4.024, 8.713], [9.99, 5.672, 6.178], [7.943, 5.976, 3.126], [12.233, 5.44, 2.762], [0.82, 7.536, 3.358], [9.228, 7.318, 4.676], [7.769, 9.007, 1.841], [3.543, 8.4, 1.524], [5.274, 11.964, 1.369], [1.191, 8.365, 6.237], [7.292, 6.819, 1.032], [2.411, 10.751, 7.692], [0.552, 7.192, 12.009], [7.844, 9.024, 5.606], [6.193, 11.23, 8.638], [6.557, 0.151, 6.576], [0.977, 9.934, 10.882], [4.664, 8.044, 3.529], [1.815, 1.358, 9.368], [8.795, 3.847, 2.728], [12.194, 10.157, 0.673], [11.878, 4.62, 5.077], [6.864, 6.495, 7.873], [11.279, 8.543, 9.272], [1.499, 11.152, 4.069], [8.696, 10.965, 11.572], [9.234, 8.958, 10.494], [11.007, 6.577, 0.931], [10.953, 6.484, 8.169], [4.145, 10.066, 8.991], [0.701, 3.279, 10.299], [11.247, 10.531, 7.779], [11.103, 8.564, 3.941], [6.931, 2.351, 11.438], [0.854, 6.378, 7.598], [3.225, 11.455, 5.632], [8.367, 6.877, 11.308], [5.243, 7.196, 10.583], [8.069, 9.799, 8.611], [1.813, 4.302, 1.937], [2.422, 6.399, 0.842], [5.966, 11.884, 3.615], [2.737, 7.494, 4.767], [3.547, 1.873, 7.773], [3.072, 5.339, 5.589], [12.115, 10.078, 5.495], [3.941, 5.61, 11.645], [4.569, 5.991, 7.441], [6.311, 4.181, 10.04], [5.43, 5.279, 1.083], [9.997, 4.841, 9.587], [1.545, 9.509, 2.21], [0.661, 11.567, 9.015]]}}, "structure_relaxed_by_dft": {"cubic_cell_side_angstrom": 12.36, "positions_angstrom": {"B": [[4.964, 0.065, 5.369], [1.2, 4.808, 6.346], [0.678, 8.036, 10.209], [9.326, 11.172, 7.858], [7.661, 8.24, 7.395], [5.429, 3.087, 5.014], [4.734, 1.573, 4.592], [3.011, 3.733, 3.614], [10.094, 5.588, 11.828], [3.008, 1.922, 4.123], [1.822, 7.018, 9.328], [11.109, 3.072, 9.764], [1.911, 0.756, 3.176], [4.475, 2.832, 3.472], [3.505, 1.177, 5.745], [1.962, 0.737, 4.922], [6.946, 6.363, 9.925], [7.527, 5.101, 9.093], [4.545, 4.39, 4.419]], "H": [[9.331, 11.848, 4.921], [11.554, 1.519, 3.944], [0.958, 1.241, 2.647], [9.826, 4.494, 12.254], [7.76, 1.522, 10.427], [10.647, 2.298, 10.569], [9.23, 12.253, 8.398], [0.055, 1.853, 0.695], [8.979, 12.049, 2.557], [1.9, 9.297, 7.425], [11.249, 1.684, 6.346], [8.803, 7.818, 7.493], [10.236, 3.911, 2.335], [4.644, 1.114, 8.338], [11.948, 11.638, 1.033], [11.193, 5.555, 11.174], [1.237, 3.774, 6.995], [2.75, 0.248, 2.472], [9.509, 11.443, 0.35], [8.684, 11.999, 10.531], [11.124, 2.708, 8.61], [0.995, 1.059, 5.541], [6.133, 12.182, 9.858], [2.298, 3.063, 4.499], [3.904, 11.188, 1.337]], "Si": [[4.828, 9.183, 12.015], [10.985, 2.354, 5.039], [2.843, 0.802, 11.403], [8.053, 4.479, 7.261], [8.688, 2.312, 4.496], [10.352, 8.84, 1.683], [6.467, 9.523, 3.765], [6.685, 10.446, 0.333], [7.58, 2.438, 1.325], [2.323, 5.087, 9.913], [7.034, 2.549, 6.178], [4.912, 1.442, 12.321], [3.212, 10.682, 11.086], [5.34, 3.028, 1.657], [8.545, 11.231, 6.038], [1.316, 2.484, 0.199], [7.949, 0.692, 2.964], [5.568, 5.891, 3.484], [3.666, 7.734, 8.831], [4.093, 4.055, 8.623], [9.961, 5.666, 6.238], [7.978, 5.982, 3.145], [12.273, 5.435, 2.781], [0.814, 7.545, 3.387], [9.234, 7.309, 4.692], [7.758, 8.978, 1.79], [3.532, 8.305, 1.461], [5.204, 11.937, 1.394], [1.17, 8.381, 6.259], [7.405, 6.756, 0.995], [2.352, 10.823, 7.684], [0.679, 7.147, 11.952], [7.835, 9.022, 5.568], [6.166, 11.239, 8.697], [6.562, 0.088, 6.628], [0.965, 9.973, 10.895], [4.627, 8.059, 3.513], [1.782, 1.378, 9.332], [8.792, 3.853, 2.74], [12.177, 10.203, 0.681], [11.854, 4.585, 5.104], [6.746, 6.523, 7.699], [11.264, 8.592, 9.261], [1.482, 11.138, 4.023], [8.663, 10.958, 11.583], [9.228, 8.969, 10.462], [11.128, 6.636, 0.956], [10.948, 6.522, 8.2], [4.094, 10.118, 8.947], [0.754, 3.303, 10.355], [11.202, 10.559, 7.771], [11.097, 8.568, 3.946], [6.901, 2.263, 11.388], [0.835, 6.39, 7.601], [3.193, 11.452, 5.624], [8.54, 6.814, 11.256], [5.232, 7.335, 10.519], [8.011, 9.787, 8.619], [1.848, 4.246, 1.945], [2.597, 6.191, 0.699], [5.963, 11.91, 3.593], [2.729, 7.512, 4.791], [3.512, 1.886, 7.727], [3.0, 5.308, 5.529], [12.101, 10.099, 5.487], [4.343, 5.413, 11.447], [4.477, 6.016, 7.368], [5.986, 4.112, 10.184], [5.491, 5.364, 1.187], [10.397, 4.909, 9.817], [1.546, 9.457, 2.16], [0.595, 11.611, 9.014]]}}, "run_times": ["melt and quenches on learned NEPs in LAMMPS, and an anneal on PET-MAD-S 1.6, 6 runs (116 to 121 atoms): 2,674 to 2,885 s each on 4 vCPUs (Intel Xeon).", "r²SCAN+rVV10 relaxation in VASP, 6 runs (116 to 121 atoms): 628 to 1,470 s each on 16 vCPUs (AMD EPYC, Intel Xeon).", "r²SCAN response to a field in VASP, 2 runs (121 atoms): 993 to 2,422 s each on 16 vCPUs (AMD EPYC, Intel Xeon).", "r²SCAN+rVV10 force constants in VASP, 2 runs (121 atoms): 473 to 879 s each on 16 vCPUs (AMD EPYC).", "r²SCAN+rVV10 elastic constants in VASP, 6 runs (116 to 121 atoms): 670 to 1,490 s each on 16 vCPUs (AMD EPYC, Intel Xeon).", "HSE06 levels in VASP, 4 runs (116 to 121 atoms): 56 to 124 s each on 16 vCPUs (AMD EPYC).", "r²SCAN optical spectrum in VASP, 4 runs (116 to 121 atoms): 281 to 433 s each on 16 vCPUs (AMD EPYC, Intel Xeon).", "r²SCAN response to a field in VASP, with no result, 2 runs: 56 to 85 s each on 16 vCPUs (AMD EPYC)."]}